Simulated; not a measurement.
{"formula": "SrCuCoF6", "space_group": "C2", "property": "electric field gradients and quadrupole couplings", "method": {"name": "r²SCAN+U (U = 2.3 eV on Co)", "program": "dft", "known_error": "In our tests on 74 crystals, none a known magnet or with a U, 83 quadrupole couplings lay typically 10% from the measured ones, but small ones can be far off, and in four salts with nearly degenerate d orbitals Fe's Mössbauer splittings were mostly 1.6 to 3 times too large."}, "notes": ["The gradients are for atoms at rest. Vzz is the tensor's principal value of largest size. A coupling is the size of eQVzz/h, for the isotope's tabulated quadrupole moment Q (Stone, IAEA, INDC(NDS)-0833, 2021). A site's number counts its element's sites in the structure's order.", "The gradients are those of the magnetic state, whose order, uneven filling of the orbitals or slight distortion can give a site a gradient or an asymmetry that the structure's symmetry forbids. Where it makes a site's atoms differ, the largest is given. An NQR line leaves out the hyperfine field of that order, which would split it.", "The remaining notes are on the crystal's structure and ground state.", "r²SCAN+U can choose the wrong magnetic order, or give one to a crystal that really has none."], "caution": "Some of these results are doubtful; see the notes after them.", "structure": {"cell": {"a": 5.507, "b": 8.934, "c": 5.215, "beta": 92.59}, "sites": [["Sr", "2a", 0, 0, 0], ["Cu", "2b", 0, 0.3243, 0.5], ["Co", "2b", 0, 0.6647, 0.5], ["F", "4c", 0.1437, 0.4845, 0.7025], ["F", "4c", 0.1693, 0.8066, 0.7412], ["F", "4c", 0.178, 0.1738, 0.6942]], "relaxed_in": "r²SCAN+U (U = 2.3 eV on Co)", "starting_structure": "a calculated one from the Alexandria database"}, "values": {"sites": {"Sr": {"Vzz_1e21_V_per_m2": -3.11, "asymmetry": 0.47, "isotope": "87Sr", "quadrupole_coupling_size_MHz": 22.9, "highest_NQR_line_MHz": 3.75}, "Cu": {"Vzz_1e21_V_per_m2": -23.5, "asymmetry": 0.03, "Vzz_axis": "at 87° to its shortest bond (to F)", "isotope": "63Cu", "quadrupole_coupling_size_MHz": 125, "highest_NQR_line_MHz": 62.6}, "Co": {"Vzz_1e21_V_per_m2": 8.76, "asymmetry": 0.81, "isotope": "59Co", "quadrupole_coupling_size_MHz": 89.0, "highest_NQR_line_MHz": 17.7}, "F1": {"Vzz_1e21_V_per_m2": -6.75, "asymmetry": 0.9}, "F2": {"Vzz_1e21_V_per_m2": 4.28, "asymmetry": 0.74}, "F3": {"Vzz_1e21_V_per_m2": -7.38, "asymmetry": 0.82}}}, "ground_state": {"method": "r²SCAN+U", "program": "dft", "energy_above_hull_meV_per_atom": 47, "magnetic_order": "antiferromagnetic"}, "notes_on_the_results": {"notes": ["By Löwdin's projections, Cu's d orbitals hold 9.19 electrons, and dxy + dx²−y² − (dxz + dyz)/2 − dz² is −0.75, with z along the axis of Vzz. These counts move charge from anions to cations, so they compare only between sites with like neighbours, and to about 0.03 electron. A positive imbalance makes Vzz more positive, but uneven p orbitals, which aren't counted, often outweigh it.", "Where the asymmetry is near 1, Vzz's sign and axis say little.", "The remaining notes are on the crystal's structure and ground state.", "The crystal's relaxation began in space group P312 with 9 atoms in the primitive cell, and didn't keep that symmetry.", "The electrons with a U may settle in several states, and this is the lowest that a search found in this cell.", "The crystal has moments on Cu, which has no U, and in our tests on such compounds the gap in r²SCAN+U was typically a third of HSE06's."]}, "run_times": {"this_property": ["r²SCAN+U single point with electric field gradients (18 atoms, 150 k-points, spin-polarised): 66 s on 16 vCPUs (AMD EPYC).", "r²SCAN+U single point (18 atoms, 150 k-points, spin-polarised): 81 s on 16 vCPUs (AMD EPYC).", "Together these used 39 vCPU-minutes."]}}